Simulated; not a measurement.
{"formula": "Sr19In8N7", "space_group": "Fm-3m", "property": "relaxed structure and formation energy", "method": {"name": "r²SCAN+rVV10", "program": "dft", "known_error": "On compounds with a large volume per atom in our tests, it missed measured formation enthalpies by 0.06 eV per atom and volumes by 1.7% on average. Its competing phases and elements may have used any of our builds. Put on one zero, their energies agreed within 0.13 meV per atom in nine of ten, but about one magnetic run in fifty ended in another state."}, "notes": ["A learned potential took the relaxation's first steps, and DFT finished it. No distortion of lower symmetry was looked for, except any that an order of spins or orbitals brings, so the crystal may be unstable against one.", "The hull is built from a list of measured and predicted phases of these elements, in the same method. Most of those were relaxed by a learned potential and then loosely by DFT, which in a few left the potential's cell as it was.", "The states at the Fermi level are averaged over about 0.1 eV.", "A label such as Sr1 counts that element's sites, in the structure's order.", "The formation energy is relative to fcc Sr (ferromagnetic in r²SCAN+rVV10, unlike the real metal; the moments lower that metal by about 8 meV per Sr atom), fcc In and N₂ molecules.", "Our list of phases has no other structure of this formula, so none was compared."], "structure": {"cell": {"a": 15.56}, "sites": [["Sr", "4a", 0, 0, 0], ["Sr", "24e", 0.3335, 0, 0], ["Sr", "48h", 0, 0.165, 0.165], ["In", "32f", 0.3213, 0.3213, 0.3213], ["N", "4b", 0.5, 0.5, 0.5], ["N", "24e", 0.174, 0, 0]], "relaxed_in": "r²SCAN+rVV10", "before_relaxation": {"source": "a calculated one from the Materials Project", "space_group": "Fm-3m", "cell": {"a": 15.659}, "sites": [["Sr", "4a", 0, 0, 0], ["Sr", "24e", 0.3333, 0, 0], ["Sr", "48h", 0, 0.1648, 0.1648], ["In", "32f", 0.3212, 0.3212, 0.3212], ["N", "4b", 0.5, 0.5, 0.5], ["N", "24e", 0.1741, 0, 0]]}}, "values": {"formation_energy_eV_per_atom": -0.698, "energy_above_hull_meV_per_atom": 0, "cohesive_energy_eV_per_atom": 3.4, "band_gap_eV": 0.0, "states_at_fermi_level_per_eV_per_atom": 0.19, "unenhanced_sommerfeld_coefficient_mJ_per_K2_per_mol_of_atoms": 0.44, "density_g_per_cm3": 4.73, "volume_Å3_per_atom": 27.7, "magnetic_order": "none", "dimensions_of_bonding": 3, "is_polar": false, "nearest_neighbours_Å": {"Sr–N": 2.48, "In–In": 3.14}, "neighbours": {"Sr1": "6 N at 2.71 Å [SrN₆ octahedron]", "Sr2": "2 N at 2.48 and 2.59 Å (180° apart), 8 Sr (4 at 3.66 and 4 at 3.67 Å) and 4 In at 3.94 Å", "Sr3": "2 N at 2.57 Å (96° apart), 8 Sr (5 at 3.63, 2 at 3.67 and 1 at 3.74 Å) and 4 In at 3.70 Å", "In": "3 In at 3.14 Å and 9 Sr (6 at 3.70 and 3 at 3.94 Å) [cuboctahedron]", "N1": "6 Sr at 2.59 Å [NSr₆ octahedron]", "N2": "6 Sr (1 at 2.48, 4 at 2.57 and 1 at 2.71 Å) [NSr₆ octahedron, angles 87 to 93°]"}, "lowest_mixture_of_other_formulas": [{"formula": "Sr2N", "space_group": "R-3m", "share_of_atoms": 0.529, "formation_energy_eV_per_atom": -0.724, "structure_is_from": "the Materials Project"}, {"formula": "SrIn2", "space_group": "P6_3/mmc", "share_of_atoms": 0.265, "formation_energy_eV_per_atom": -0.626, "structure_is_from": "the Materials Project"}, {"formula": "Sr4In2N", "space_group": "I4_1/amd", "share_of_atoms": 0.206, "formation_energy_eV_per_atom": -0.67, "structure_is_from": "the Materials Project"}], "energy_above_that_mixture_meV_per_atom": -12}, "notes_on_the_results": {"notes": ["Through its 6 N, Sr1 shares edges with 12 Sr, and corners with 6 Sr (Sr–N–Sr 180°). Through its 2 N, Sr2 shares corners with 10 Sr (Sr–N–Sr 90 to 180°). Through its 2 N, Sr3 shares an edge with 1 Sr, and corners with 8 Sr (Sr–N–Sr 90 to 174°). That count leaves out In.", "The relaxed crystal is itself among the listed phases, one from the Materials Project, and the Materials Project or the COD lists a sample in its space group.", "No moments survive from a start with parallel spins."]}, "run_times": {"relaxation_and_ground_state": ["The learned potential PET-MAD, first guess at the structure, which DFT may not use (34 atoms): 11 s on 4 vCPUs (Intel Xeon).", "r²SCAN+rVV10 single point (34 atoms, 2×2×2 k-mesh, spin-polarised): 47 s on 4 vCPUs (AMD EPYC).", "r²SCAN+rVV10 single point, 3 runs (34 atoms): from 11 s (4×4×4 k-mesh, light settings) to 19 s (4×4×4 k-mesh, spin-polarised, light settings) on 16 vCPUs (AMD EPYC), summing to 47 s.", "r²SCAN+rVV10 relaxation (34 atoms, 4×4×4 k-mesh, 5 steps): 30 s on 16 vCPUs (AMD EPYC).", "r²SCAN+rVV10 single point with band energies (34 atoms, 4×4×4 k-mesh, bands at 20 k-points): 22 s on 16 vCPUs (AMD EPYC).", "Together these used 30 vCPU-minutes."]}}